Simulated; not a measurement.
{"formula": "Pd2CuZn5", "space_group": "I4/mmm", "property": "optical response and colour of a metal", "method": {"name": "r²SCAN", "program": "dft", "known_error": "In our tests on 21 metals, its reflectance near 633 nm missed the measured one by 4 percentage points in the median, but by 19 to 28 in copper, TiN and AuAl₂, and in an earlier test by 38 in VN."}, "notes": ["The spectrum is that of independent particles, without local fields or spin–orbit coupling. The free electrons' damping isn't calculated, but taken as 0.1 eV. The transitions between bands are smeared by 0.1 eV, and their lifetimes, which would smooth peaks and dips, are left out.", "A reflectance is a flat surface's at normal incidence, and the colour is that of its mirror reflection in daylight. They and ε are means over polarisations. The film is free-standing and has that mean ε, and the sunlight is AM1.5G. The sphere is far smaller than the wavelength, and a value for a range is a mean over photon energy.", "The lowest plasmon is taken as the first energy at which ε₁ rises through zero with an ε₂ under 2, or under 5 if that zero is sharp. The strongest peak of energy loss can lie far higher. Over 8 eV ε₁ often grazes zero, so the plasmon can be many eV wide, and another zero could have counted. Its energy hasn't been tested against measurement."], "structure": {"cell": {"a": 4.322, "c": 11.651}, "sites": [["Pd", "4e", 0, 0, 0.2507], ["Cu", "2a", 0, 0, 0], ["Zn", "2b", 0, 0, 0.5], ["Zn", "8g", 0, 0.5, 0.1229]], "relaxed_in": "r²SCAN", "starting_structure": "a calculated one from the Alexandria database"}, "values": {"unscreened_plasma_energy_of_free_electrons_eV": 8.1, "polarisation_of_plasmon_and_onset": "none, as they are those of the mean ε", "lowest_plasmon_eV": 12.55, "interband_onset_eV": null, "reflectance_percent": {"450 nm": 57, "550 nm": 77, "633 nm": 82, "650 nm": 81}, "permittivity_at_633_nm": {"ε1": -19, "ε2": 9.9}, "interband_ε2": {"0.5 eV": 33, "0.75 eV": 23, "1 eV": 23, "1.25 eV": 20, "1.5 eV": 15, "2 eV": 8.2, "3 eV": 5.9, "5 eV": 6.3}, "plasmonic_quality_−ε1/ε2_at_633_nm": 1.9, "colour_CIELAB": {"L*": 90, "a*": -2, "b*": 16, "C*": 17}, "sunlight_absorbed_by_an_opaque_piece_percent": 22, "daylight_through_a_10_nm_film_percent": 39, "width_of_hyperbolic_range_eV": 0.0, "absorption_of_a_small_sphere_in_water_um2_per_um3": {"400 to 700 nm": 28, "700 to 1350 nm": 2.4}, "mean_interband_ε2_from_800_to_2500_nm": 22}, "ground_state": {"method": "r²SCAN", "program": "dft", "energy_above_hull_meV_per_atom": 53, "magnetic_order": "none"}, "notes_on_the_results": {"notes": ["With the transitions between bands, the lowest plasmon lies at 12.55 eV, where the mean ε₁ rises through zero and ε₂, with the free electrons' part, is 1.5.", "Up to 8 eV, the mean ε₂ of the transitions between bands has a local peak of 9.0 at 4.4 eV. It is already over 1 at 0.3 eV, the lowest energy that is looked at, so no onset is given. A clear window, in which it stays under 1 just above the plasmon, is looked for only where the plasmon lies under 5 eV.", "At 633 nm, depending on the polarisation, it reflects 80% across c and 85% along c, a contrast of 6 points by the unrounded values.", "Between 0.5 and 5 eV, a small sphere of it in water absorbs with its most prominent peak at 2.77 eV, where its cross-section for each volume is 56 μm² per μm³ and ε is −3.5 + 3.4i for the polarisation that absorbs most. By 5 eV that cross-section has risen further, to 83. The sphere's plasmon needs ε₁ near −3.5 and a small ε₂.", "From 3.04 eV to 4.29 eV, ε₁ is negative for one polarisation and positive for another. But to count as hyperbolic it has to be larger in size than ε₂ in both, and no such range is 0.05 eV wide. Within that stretch it comes nearest at 4.12 eV, where ε is −1.1 + 7.8i across c and 0.84 + 9.3i along c."]}, "run_times": {"this_property": ["r²SCAN single point with independent-particle optics (8 atoms, 576 k-points, 105 bands, k·p interpolation between the k-points): 87 s on 4 vCPUs (AMD EPYC)."]}}